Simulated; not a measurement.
{"formula": "LaFeCuC", "space_group": "P4/nmm", "property": "magnetic ordering temperature, exchange couplings and magnons", "method": {"name": "r²SCAN linear response, with a classical Monte Carlo", "program": "The DFT code and UppASD 6.0.2"}, "notes": ["The spins are turned slightly, with all the electrons free to relax, and the energy is mapped on E = −Σ J e·e over pairs of unit vectors, so a positive J favours parallel spins.", "The model leaves out anisotropy, which can hold a collinear order against a small gain.", "The Curie–Weiss temperature is much rougher than an ordering temperature, and can have the wrong sign where couplings compete.", "A coupling's neighbours are the number of such pairs that an atom of its first site has, on average.", "The remaining notes are on the crystal's structure and ground state.", "r²SCAN puts the magnetic metals Cr, Fe and Co too low in energy beside many of their compounds, so one that has been made can seem unstable, most of all where that element is among its competing phases.", "r²SCAN can give a metal moments that are too large, or that the real one lacks, and can choose the wrong order."], "caution": "Some of these results are doubtful; see the notes after them.", "values": {"neel_temperature_K": null, "mean_field_temperature_K": null, "curie_weiss_temperature_K": -443, "model_keeps_the_order": false, "magnon_bandwidth_meV": null, "mean_spins_with_what_they_induce_μB": {"Fe": 1.08}, "chief_couplings": [{"pair": "Fe–Fe", "distance_Å": 2.41, "neighbours": 4, "spins": "half opposed", "J_meV": -13.5}, {"pair": "Fe–Fe", "distance_Å": 3.41, "neighbours": 4, "spins": "opposed", "J_meV": -18.2}, {"pair": "Fe–Fe", "distance_Å": 4.82, "neighbours": 2, "spins": "parallel", "J_meV": 3.8}, {"pair": "Fe–Fe", "distance_Å": 4.82, "neighbours": 2, "spins": "parallel", "J_meV": 2.8}, {"pair": "Fe–Fe", "distance_Å": 5.39, "neighbours": 4, "spins": "parallel", "J_meV": -2.1}, {"pair": "Fe–Fe", "distance_Å": 5.39, "neighbours": 4, "spins": "opposed", "J_meV": -0.3}, {"pair": "Fe–Fe", "distance_Å": 7.23, "neighbours": 2, "spins": "opposed", "J_meV": 2.2}, {"pair": "Fe–Fe", "distance_Å": 7.23, "neighbours": 2, "spins": "parallel", "J_meV": 1.1}, {"pair": "Fe–Fe", "distance_Å": 7.62, "neighbours": 4, "spins": "opposed", "J_meV": -2.3}, {"pair": "Fe–Fe", "distance_Å": 7.62, "neighbours": 4, "spins": "opposed", "J_meV": -1.0}, {"pair": "Fe–Fe", "distance_Å": 11.77, "neighbours": 4, "spins": "parallel", "J_meV": 0.14}, {"pair": "Fe–Fe", "distance_Å": 11.77, "neighbours": 8, "spins": "half opposed", "J_meV": 0.05}, {"pair": "Fe–Fe", "distance_Å": 11.77, "neighbours": 4, "spins": "opposed", "J_meV": -0.04}]}, "structure": {"origin_choice": 2, "cell": {"a": 3.408, "c": 10.468}, "sites": [["La", "2c", 0.25, 0.25, 0.2435], ["Fe", "2a", 0.75, 0.25, 0], ["Cu", "2b", 0.75, 0.25, 0.5], ["C", "2c", 0.25, 0.25, 0.9006]], "relaxed_in": "r²SCAN", "starting_structure": "a calculated one from the Alexandria database"}, "ground_state": {"method": "r²SCAN", "program": "dft", "energy_above_hull_meV_per_atom": 161, "magnetic_order": "antiferromagnetic"}, "notes_on_the_results": {"notes": ["The state that began with all its spins parallel has moments of quite other sizes, and lies 36 meV per spin above this order in r²SCAN, which is far less than in the model. So its spins don't follow the model, and none of these values can be relied on.", "In this calculation it is a metal.", "All of one atom's couplings add up to: Fe +100 meV. In such a sum each counts as positive where it favours this order. The model fades them out between 12 and 24 Å, and each sum is of the faded ones, though the chief couplings are given whole. Pairs that the crystal's symmetry relates have different couplings in this order, which no Heisenberg model on a rigid lattice would give. One cause may be that the order strains the cell, so that the pairs' lengths differ from those listed by up to 0.07 Å. The couplings are therefore averaged for all but the magnons, and then add up to: Fe +94.5 meV. In the model, parallel spins lie 105 meV per spin above this order, with the structure held.", "Cooled in UppASD, the model ends in a spiral or canted state, 0.97 meV per spin below this order. That gain is 2.0% of the cooled state's energy. In that state the Fe–Fe pairs at 2.41 Å that are opposed in this order have a mean cosine of +0.43, and the Fe–Fe pairs at 2.41 Å that are parallel in this order have a mean cosine of −0.43.", "In a classical Monte Carlo (UppASD) the cooled state orders at 218 K, against 373 K in mean field. Since that state isn't the collinear order that was calculated, neither of its temperatures is given as a value. Couplings from small turns may not hold so far from the calculated order, so they suggest only that turning some spins would lower it. In one direction its order has next to no stiffness, since its layers or chains are hardly coupled or since couplings cancel, and a lone layer or chain of such spins never quite orders. So the Monte Carlo's figure is only an estimate: the temperature at which the order spreads across the finite sample that was simulated, or across one of its layers. Whether and where the real crystal orders would depend on its anisotropy and on quantum fluctuations, which are left out.", "The response is on a k-mesh of 480 points, with a smearing of 0.1 eV.", "A metal's distant couplings converge slowly. In our test on 142 metals of up to 16 atoms, by the force theorem, a k-mesh 1.5 times as fine, with the couplings faded out by 36 Å, changed the mean-field temperature by a median 1%. It changed those stiffnesses and magnon speeds that we would give as values by a median 3%, and one in ten by over 14%, and it reversed the order's stability against small turns in 9 of the metals.", "The remaining notes are on the crystal's structure and ground state.", "In its magnetic order, a distortion strains the crystal by up to 1.0%, which is averaged out in the structure that is given."]}, "run_times": {"this_property": ["r²SCAN single point (16 atoms, 64 k-points, spin-polarised, light settings): 27 s on 4 vCPUs (Intel Xeon).", "r²SCAN single point with exchange couplings (16 atoms, 480 k-points, spin-polarised): 12 min on 16 vCPUs (Intel Xeon).", "UppASD, classical Heisenberg Monte Carlo temperature scan with the model's ground state and spin waves (4 spins and 1,884 couplings per cell, supercells of some thousands of spins): 14 min on 2 vCPUs (AMD EPYC).", "Together these used 3.7 vCPU-hours."]}}